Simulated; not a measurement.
{"material": "amorphous Hf₆₅Ba₃₅ oxynitride with 31% N", "nominal_atomic_percent": {"Ba": 14.41, "Hf": 26.76, "N": 18.24, "O": 40.59}, "how_its_cells_were_made": "The learned potential PET-MAD-S 1.6 cooled 6 melts of about 99 atoms (starting temperature 4500 K) at 98 to 99 K/ps, with its pressure corrected to DFT's, to 45% of their starting temperature, and then to 300 K in a few ps. VASP, in r²SCAN+rVV10 without spin, then relaxed each glass's atoms and volume at 0 K. Springs kept the hot anions from pairing. So fast a quench leaves more disorder than a real glass has, and the composition may really crystallise or unmix.", "cells": 6, "density": {"method": "The volume that VASP's r²SCAN+rVV10 gave after the learned potential's quench.", "known_error": "It was 4% from the measured density (root mean square) in 45 oxide glasses and dense films.", "g_per_cm3": 7.74}, "thermal_conductivity": {"method": "Calculated by the harmonic theory of Allen and Feldman, in r²SCAN+rVV10 without spin, by our plane-wave PAW DFT code. That relaxed each cell's atoms again at its volume, to 0.003 eV/Å, and found its force constants by perturbation theory, at 500 eV and Γ. They were interpolated to 4×4×4 wavevectors, with the long-ranged forces of the Born charges. A mode's diffusivity sums its couplings to the others by the heat flux, and we gave that sum's delta function a Gaussian's standard deviation of 0.88 to 0.91 meV, which is four spacings of the lower half of the modes. The modes have Bose–Einstein statistics, and the structure is frozen at every temperature. Anharmonicity, the long free paths of sound waves, any electrons' heat and a film's interfaces are left out.", "known_error": "It usually reads low, and it failed its check on films. For about 55 bulk oxide glasses at room temperature, it gave a median 0.8 of the measured value, and 0.65 to 1.1 for eight in ten. About a quarter of those were measured as diffusivities, which we multiplied by our own heat capacities. For 19 oxide and nitride films the median was 0.8 too, but that range was 0.5 to 1.6, and it predicted the changes between one laboratory's films no better than assuming none. In–Zn and In–Ga–Zn oxides read 0.45 to 0.75, and no oxide of Hf or Zr could be checked. Other temperatures are nearly unchecked, and the cold values can be much lower still, as Si₃N₄'s was at 100 K.", "numerical_tests": "In tests on three to fourteen oxide cells each, other k-points, a higher cutoff or HSE06 moved the value at 300 K by under 2%. Twice the atoms moved Al₂O₃'s by 2%, and SiO₂'s by −1 ± 8%. VASP's force constants, with our own sum, agreed within 3% in two cells.", "cautions": ["Some of these results are doubtful; see the notes after them."], "at_300_k_w_per_m_k": 0.565, "its_standard_error_over_the_cells": 0.01, "by_cell_at_300_k_w_per_m_k": {"1": 0.58, "2": 0.534, "3": 0.547, "4": 0.604, "5": 0.571, "6": 0.553}, "thermal_diffusivity_at_300_k_mm2_per_s": 0.281, "by_temperature_w_per_m_k": {"100 K": 0.332, "150 K": 0.42, "200 K": 0.485, "250 K": 0.532, "300 K": 0.565, "400 K": 0.606, "500 K": 0.629, "600 K": 0.642}, "notes_on_the_results": {"cautions": ["In cell 2, some interpolated modes away from Γ are imaginary, and are left out."]}}, "minimum_thermal_conductivity": {"method": "Cahill and Pohl's formula, for comparison, with the speeds of sound from Voigt's averages of VASP's r²SCAN+rVV10 elastic constants. For those a learned potential proposed how the ions follow a strain.", "known_error": "For about 75 oxides and nitrides, the value at 300 K was a median 1.0 times the measured one, and 0.7 to 1.6 for eight in ten. Such cells' Young's moduli average about a fifth under the measured ones, so the speeds are probably a tenth low.", "longitudinal_and_transverse_speeds_km_per_s": [3.88, 1.99], "at_300_k_w_per_m_k": 0.64, "at_high_temperature_w_per_m_k": 0.68}, "thermodynamics": {"method": "Our harmonic sums over the same r²SCAN+rVV10 modes of our DFT code, at constant volume.", "known_error": "They weren't checked against measurements. They leave out anharmonicity, expansion, the glass transition and the configurational entropy.", "heat_capacity_j_per_g_k": {"100 K": 0.132, "150 K": 0.179, "200 K": 0.215, "250 K": 0.241, "300 K": 0.26, "400 K": 0.284, "500 K": 0.297, "600 K": 0.305}, "vibrational_entropy_at_300_k_j_per_k_and_mole_of_atoms": 24.9, "zero_point_energy_mev_per_atom": 58.8}, "vibrations": {"method": "Our sums over the same harmonic r²SCAN+rVV10 modes and Allen–Feldman diffusivities of our DFT code, with the cells pooled. A participation ratio is 1 where all atoms share a mode's energy equally.", "known_error": "They weren't checked against measurements. In four cells of various glasses, VASP's wavenumbers agreed within about 5 cm⁻¹ (root mean square). So small a cell describes the lowest band poorly, and overstates a localised mode's participation ratio.", "columns": ["per cent of the modes", "their mean diffusivity in mm²/s", "per cent of the conductivity at 300 K", "their mean participation ratio at Γ", "per cent of the infrared intensity at Γ, by the Born charges of every cell"], "by_wavenumber_per_cm": {"0 to 50": [4.3, 0.585, 11.2, 0.19, 0.3], "50 to 100": [13.2, 0.389, 22.7, 0.25, 1.3], "100 to 150": [13.2, 0.307, 17.6, 0.29, 2.4], "150 to 200": [9.4, 0.21, 8.3, 0.29, 2.6], "200 to 250": [7.5, 0.153, 4.7, 0.28, 3.3], "250 to 300": [6.2, 0.189, 4.5, 0.23, 8.4], "300 to 350": [6.1, 0.263, 5.8, 0.25, 12.8], "350 to 400": [5.7, 0.258, 5.0, 0.24, 11.2], "400 to 450": [5.6, 0.244, 4.3, 0.22, 11.7], "450 to 500": [5.8, 0.248, 4.2, 0.2, 11.8], "500 to 550": [5.8, 0.249, 3.9, 0.21, 10.2], "550 to 600": [5.0, 0.258, 3.2, 0.21, 10.6], "600 to 650": [3.3, 0.279, 2.1, 0.18, 5.6], "650 to 700": [2.7, 0.253, 1.3, 0.18, 2.6], "700 to 750": [2.6, 0.151, 0.7, 0.14, 1.5], "750 to 800": [2.0, 0.087, 0.3, 0.1, 1.7], "800 to 850": [1.1, 0.045, 0.1, 0.05, 1.2], "850 to 900": [0.4, 0.074, 0.0, 0.02, 0.7], "900 to 950": [0.1, 0.011, 0.0, 0.02, 0.1]}}, "dielectric_response": {"method": "Perturbation theory in r²SCAN+rVV10 by our DFT code, on a shifted 2×2×2 mesh, with the ions' part from the harmonic modes at Γ. One soft mode can dominate that part in a cell, so these are medians over every cell.", "known_error": "These weren't themselves checked against measurements. In 356 oxide cells both constants were a median 2% above those of a method in VASP, whose static constant erred by about 25% against measured oxides. That one was 1.6 to 1.8 times too high for five of nine films with much La or Zr, and only 0.4 to 0.6 of the four highest measured constants, those of Nb₂O₅, SrTa₂O₆, LaLuO₃ and a bismuth borate.", "electronic_dielectric_constant": 4.47, "static_dielectric_constant": 19.1, "mean_born_charges_e": {"Ba": 2.79, "Hf": 4.29, "N": -2.96, "O": -2.47}}, "run_times": ["r²SCAN+rVV10 relaxation, perturbation theory with a field and Allen–Feldman sums in our DFT code, 6 runs (97 to 100 atoms): 982 to 1,148 s each on 16 vCPUs (AMD EPYC)."]}